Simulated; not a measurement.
{"formula": "La2Pd5Ag", "space_group": "I4/mmm", "property": "orbital make-up of the electronic states", "method": {"name": "r²SCAN, with Löwdin's projections of the states", "program": "our DFT code", "known_error": "In our tests on 61 crystals, our DFT code and VASP agreed within 0.05 eV on a centre and 1 point on a share nine times in ten, but another choice of orbitals often changes a share by 10 to 60% of itself, and typically moves a centre by 0.1 eV, or by 0.3 for an early metal's d and 0.7 for a metal's p."}, "notes": ["Our DFT code projects the states on free atoms' orbitals, made orthogonal by Löwdin's method, and our own script averages over energy, so counts and shares are approximate.", "A shell's centre is the mean energy of the middle 80% of its filled states, over all its element's atoms, and its marks are the means around their 10% and 90% points. Its count includes its share of the bonds, so a formally empty shell has one too.", "Energies are from the Fermi level, and states are counted down to −12 eV, or −17 for La 5d. A shell may have gaps between its marks, so its centre is a mean and needn't be a level. Weight in a distant band can pull a mark far out, and the centre too.", "Densities of states are of both spins, and are converged to about 5%, except beside narrow peaks and in dips. Those at the Fermi level are averaged over about 0.1 eV, so beside a steep edge they take in its tail.", "The d shell of La is wide enough to take in part of the neighbours' states, so its weight in the filled states and at the Fermi level can be too high.", "The f shell of La is empty in the free atom, so its count is mixed in from other states, and its weight in the filled states and at the Fermi level depends much on the projection."], "caution": "Some of these results are doubtful; see the notes after them.", "values": {"filled_shells": {"La 5d": {"electrons_per_atom": 2.2, "centre_eV": -3.23, "lower_mark_eV": -5.2, "upper_mark_eV": -0.8}, "La 4f": {"electrons_per_atom": 0.2, "centre_eV": -2.85, "lower_mark_eV": -4.6, "upper_mark_eV": -1.0}, "Pd 4d": {"electrons_per_atom": 9.3, "centre_eV": -3.13, "lower_mark_eV": -4.4, "upper_mark_eV": -1.9}, "Ag 4d": {"electrons_per_atom": 9.7, "centre_eV": -5.53, "lower_mark_eV": -5.9, "upper_mark_eV": -3.9}}, "states_at_the_fermi_level_per_eV_per_atom": 0.15, "mean_states_per_eV_per_atom_in_ranges_from_the_fermi_level": {"−1.5 to 0 eV": 0.35, "−0.3 to 0 eV": 0.17, "0 to 0.3 eV": 0.13, "0 to 1.5 eV": 0.41}, "shares_at_the_fermi_level_percent": {"La 5d": 34, "Pd 4d": 11, "La 4f": 4, "Ag 4d": 1, "the rest": 50}, "states_at_the_fermi_level_per_eV_per_atom_of_its_element": {"La 5d": 0.2, "La 4f": 0.026, "Pd 4d": 0.026, "Ag 4d": 0.006}}, "structure": {"cell": {"a": 6.082, "c": 8.209}, "sites": [["La", "4c", 0, 0.5, 0], ["Pd", "2a", 0, 0, 0], ["Pd", "8f", 0.25, 0.25, 0.25], ["Ag", "2b", 0, 0, 0.5]], "relaxed_in": "r²SCAN", "starting_structure": "a calculated one from the Open Quantum Materials Database"}, "ground_state": {"method": "r²SCAN", "program": "our DFT code", "energy_above_hull_meV_per_atom": 18, "magnetic_order": "none"}, "notes_on_the_results": {"notes": ["Within 1.5 eV of the Fermi level the density of states, per eV and atom and averaged over about 0.1 eV, is highest (1.25) at the upper end of that range. Within 1.5 eV of the Fermi level it is lowest (0.071) at +0.80 eV.", "The rest of the states lies in shells that aren't named, such as most elements' outer s, or in no orbital, as between the atoms. At the Fermi level it is so large that the named shells are a poor description. Most metals' empty p shells aren't projected on, so their neighbours' counts and shares take in part of that weight."]}, "run_times": {"this_property": ["Our DFT code, r²SCAN single point with density of states (8 atoms, 8×8×8 k-mesh, 15×15×15 k-mesh for the density of states): 21 s on 16 vCPUs (AMD EPYC)."]}}